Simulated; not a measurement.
{"formula": "Cs2SF6", "space_group": "P-3m1", "property": "orbital make-up of the electronic states", "method": {"name": "r²SCAN, with Löwdin's projections of the states", "program": "our DFT code", "known_error": "In our tests on 61 crystals, our DFT code and VASP agreed within 0.05 eV on a centre and 1 point on a share nine times in ten, but another choice of orbitals often changes a share by 10 to 60% of itself, and typically moves a centre by 0.1 eV, or by 0.3 for an early metal's d and 0.7 for a metal's p."}, "notes": ["Our DFT code projects the states on free atoms' orbitals, made orthogonal by Löwdin's method, and our own script averages over energy, so counts and shares are approximate.", "A shell's centre is the mean energy of the middle 80% of its filled states, over all its element's atoms, and its marks are the means around their 10% and 90% points. Its count includes its share of the bonds, so a formally empty shell has one too.", "What a shell has below the lowest energy that is counted, as in the 2s bands of N, O and F, is left out, so its count can be short.", "Energies are from the valence-band top, and states are counted down to −12 eV, or −17 for Cs 5p. A shell may have gaps between its marks, so its centre is a mean and needn't be a level. Weight in a distant band can pull a mark far out, and the centre too.", "The shares of the highest filled and the lowest empty state are means over any states that are degenerate with them. Those within 0.3 eV can differ, since a flatter band nearby can outweigh that state.", "The rest of the states lies in shells that aren't named, such as most elements' outer s, or in no orbital, as between the atoms. Most metals' empty p shells aren't projected on, so their neighbours' counts and shares take in part of that weight.", "The empty d shell of Cs isn't projected on, so the other atoms' shares take in part of that weight.", "These states are calculated without spin–orbit coupling, which would split Cs 5p.", "The remaining notes are on the crystal's structure and ground state.", "The gap of a halide in r²SCAN is typically 25 to 35% too narrow, by our tests."], "caution": "The crystal's structure or ground state is in some doubt; see the notes after the results.", "structure": {"cell": {"a": 6.17, "c": 5.035}, "sites": [["Cs", "2d", "1/3", "2/3", 0.2968], ["S", "1a", 0, 0, 0], ["F", "6i", 0.1448, 0.8552, 0.7927]], "relaxed_in": "r²SCAN", "starting_structure": "a calculated one from the Open Quantum Materials Database"}, "values": {"filled_shells": {"Cs 5p": {"electrons_per_atom": 6.0, "centre_eV": -6.42, "lower_mark_eV": -7.0, "upper_mark_eV": -5.2}, "S 3p": {"electrons_per_atom": 1.8, "centre_eV": -7.14, "lower_mark_eV": -7.4, "upper_mark_eV": -6.4}, "F 2p": {"electrons_per_atom": 5.5, "centre_eV": -3.65, "lower_mark_eV": -6.5, "upper_mark_eV": -2.4}}, "shares_within_0.3_eV_of_the_valence_band_top_percent": {"F 2p": 71, "the rest": 29}, "shares_within_0.3_eV_of_the_conduction_band_bottom_percent": {"S 3p": 57, "F 2p": 31, "the rest": 12}, "shares_of_the_highest_filled_state_percent": {"F 2p": 72, "the rest": 28}, "shares_of_the_lowest_empty_state_percent": {"S 3p": 57, "F 2p": 29, "the rest": 14}}, "ground_state": {"method": "r²SCAN", "program": "our DFT code", "energy_above_hull_meV_per_atom": 65, "magnetic_order": "none"}, "notes_on_the_results": {"notes": ["The highest energy at which Cs 5p holds most of the states is −5.99 eV, and the next band begins 1.50 eV above that.", "The remaining notes are on the crystal's structure and ground state.", "Another structure of this formula, one from Alexandria in space group Fm-3m, lies 7 meV per atom below the crystal."]}, "run_times": {"this_property": ["Our DFT code, r²SCAN single point with density of states (9 atoms, 5×5×5 k-mesh, 11×11×11 k-mesh for the density of states): 9 s on 16 vCPUs (Intel Xeon)."]}}